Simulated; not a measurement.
{"formula": "MnZrSnO6", "space_group": "P4_2nm", "property": "magnetic ordering temperature, exchange couplings and magnons", "method": {"name": "r²SCAN+U (U = 1.7 eV on Mn) fit to collinear orders' energies, with a classical Monte Carlo", "program": "The DFT code and UppASD 6.0.2", "known_error": "On oxides and fluorides with a U it was mostly too low, and came within a quarter of the measured ordering temperature for 7 of 9 in our first test but only 1 of 11 in a second, where it gave 0.1 to 2 times the measured one, and it was far too high for a ferromagnetic iodide."}, "notes": ["The couplings are from the energies of collinear orders, with the relaxed crystal held. 14 runs were made, in cells of up to 36 atoms. The k-meshes have 24 to 75 points.", "The magnons are from linear spin-wave theory without anisotropy.", "The Curie–Weiss temperature is much rougher than an ordering temperature, and can have the wrong sign where couplings compete.", "A coupling's neighbours are the number of such pairs that an atom of its first site has, on average.", "With the same couplings, quantum spins S would have mean-field and Curie–Weiss temperatures (S + 1)/S times as large as these classical ones.", "With a U the couplings and magnons may still be too strong. Classical spins order too low, which can hide that in the temperature.", "The values leave out spin–orbit coupling.", "The remaining notes are on the crystal's structure and ground state.", "In our tests on oxides, the gap in r²SCAN with a U missed measured ones by 0.5 eV on average, and was about as often too wide as too narrow.", "r²SCAN+U can choose the wrong magnetic order, or give one to a crystal that really has none."], "values": {"neel_temperature_K": 13, "mean_field_temperature_K": 18, "curie_weiss_temperature_K": 9.8, "model_keeps_the_order": true, "magnon_bandwidth_meV": 4.9, "fastest_magnon_speed_km_per_s": 0.75, "mean_spins_with_what_they_induce_μB": {"Mn": 3.0}, "chief_couplings": [{"pair": "Mn–Mn", "distance_Å": 4.69, "neighbours": 4, "spins": "opposed", "J_meV": -0.58}, {"pair": "Mn–Mn", "distance_Å": 5.72, "neighbours": 4, "spins": "parallel", "J_meV": 0.9}, {"pair": "Mn–Mn", "distance_Å": 5.72, "neighbours": 4, "spins": "opposed", "J_meV": 0.31}, {"pair": "Mn–Mn", "distance_Å": 9.33, "neighbours": 2, "spins": "opposed", "J_meV": -0.01}]}, "structure": {"cell": {"a": 4.69, "c": 9.326}, "sites": [["Mn", "2a", 0, 0, 0], ["Zr", "2a", 0, 0, 0.3327], ["Sn", "2a", 0, 0, 0.6655], ["O", "4c", 0.1855, 0.1855, 0.8429], ["O", "4c", 0.1898, 0.1898, 0.155], ["O", "4c", 0.2102, 0.2102, 0.5006]], "relaxed_in": "r²SCAN+U (U = 1.7 eV on Mn)", "starting_structure": "a calculated one from the Alexandria database"}, "ground_state": {"method": "r²SCAN+U", "program": "dft", "energy_above_hull_meV_per_atom": 84, "magnetic_order": "antiferromagnetic"}, "notes_on_the_results": {"notes": ["They are fitted to E = −Σ J e·e over pairs of unit vectors, so a positive J favours parallel spins. There are 5 couplings, out to 9.3 Å, which take in those of longer bonds. Of the couplings, 1 is too small to tell from none, and taken as none. The fit has no separate term for 3 bonds within that reach. The fit misses the energies by 0.01 meV per spin, where those energies span 5.9 meV per spin.", "All of one atom's couplings add up to: Mn +4.64 meV. In such a sum each counts as positive where it favours this order. In the model, parallel spins lie 1.1 meV per spin above this order, with the structure held.", "In the model this order is stable against every small turn, so no spiral, canting or other order lies lower."]}, "run_times": {"this_property": ["r²SCAN+U single point, 9 runs (spin-polarised): from 22 s (18 atoms, 75 k-points) to 62 s (36 atoms, 32 k-points) on 4 vCPUs (AMD EPYC), summing to 6.3 min.", "r²SCAN+U single point, 5 runs (36 atoms, spin-polarised): from 24 s (24 k-points) to 36 s (32 k-points) on 16 vCPUs (AMD EPYC), summing to 2.5 min.", "UppASD, classical Heisenberg Monte Carlo temperature scan with the model's ground state and spin waves (4 spins and 28 couplings per cell, supercells of some thousands of spins): 15 s on 16 vCPUs (Intel Xeon).", "Together these used 69 vCPU-minutes."]}}